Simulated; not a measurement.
{"formula": "C5H6N2O2S", "space_group": "P-1", "property": "effective masses", "method": {"name": "r²SCAN+rVV10 without spin–orbit coupling or phonons, as the bare bands' conductivity masses, averaged over each edge's carriers at 300 K", "program": "The DFT code and BoltzTraP2 26.3.1"}, "notes": ["A carrier's mass is the harmonic mean over directions.", "The distance to the next band is the least at one k-point, among the states within 0.1 eV of the edge.", "Coordinates of k are in the reciprocal axes of the conventional cell.", "The remaining notes are on the crystal's structure and ground state.", "In a crystal of molecules, the gap in r²SCAN+rVV10 was typically 35 to 45% narrower than by G₀W₀ in our tests."], "caution": "Some of these results are doubtful; see the notes after them.", "structure": {"cell": {"a": 4.956, "b": 6.881, "c": 9.616, "alpha": 108.04, "beta": 94.7, "gamma": 95.42}, "sites": [["C", "2i", 0.0578, 0.2966, 0.2546], ["C", "2i", 0.0885, 0.3018, 0.4008], ["C", "2i", 0.1465, 0.8407, 0.8445], ["C", "2i", 0.2755, 0.9486, 0.6436], ["C", "2i", 0.3152, 0.9677, 0.7921], ["H", "2i", 0.0591, 0.3443, 0.8484], ["H", "2i", 0.0805, 0.743, 0.3337], ["H", "2i", 0.1701, 0.8464, 0.9588], ["H", "2i", 0.2509, 0.404, 0.4791], ["H", "2i", 0.4043, 0.0473, 0.6005], ["H", "2i", 0.4737, 0.0819, 0.8638], ["O", "2i", 0.2703, 0.3855, 0.0423], ["O", "2i", 0.485, 0.465, 0.7035], ["N", "2i", 0.0785, 0.8168, 0.5482], ["N", "2i", 0.1121, 0.68, 0.2245], ["S", "2i", 0.2644, 0.4759, 0.1984]], "relaxed_in": "r²SCAN+rVV10", "starting_structure": "a measured one from the Crystallography Open Database"}, "values": {"electron_mass_mₑ": 3.6, "electron_masses_by_direction_mₑ": {"at 7° from [011]": 2.4, "at 19° from [110]": 3.1, "at 23° from [1−11]": 11}, "electron_density_of_states_mass_mₑ": 7.0, "effective_density_of_conduction_states_at_300_K_per_cm3": 4.6e+20, "conduction_bottom_at": "near k = (−0.46, 0.3, 0.24)", "distance_to_the_next_conduction_band_eV": 0.11, "hole_mass_mₑ": 6.1, "hole_masses_by_direction_mₑ": {"at 23° from [11−1]": 4.5, "at 19° from a": 5.6, "at 7° from [111]": 11}, "hole_density_of_states_mass_mₑ": 8.8, "effective_density_of_valence_states_at_300_K_per_cm3": 6.6e+20, "valence_top_at": "near k = (0.52, −0.43, 0.37)", "distance_to_the_next_valence_band_eV": 0.02}, "ground_state": {"method": "r²SCAN+rVV10", "program": "dft", "energy_above_hull_meV_per_atom": 255, "magnetic_order": "none"}, "notes_on_the_results": {"notes": ["HSE06 puts the conduction bottom at zone-boundary point k = (0, 0, 0.5), so the electrons' masses may differ from these.", "HSE06 puts the valence top at zone-boundary point k = (0.5, −0.5, 0.5), so the holes' masses may differ from these."], "on_the_method": {"known_error": "We have no test on crystals of molecules or on bands as narrow as its electrons' and holes', whose masses depend strongly on the functional, and whose real carriers often hop as small polarons."}}, "run_times": {"this_property": ["r²SCAN+rVV10 single point with band energies, 6 runs (32 atoms, 36 k-points): from 8 s (bands at 2 k-points) to 19 s (bands at 320 k-points) on 16 vCPUs (AMD EPYC), summing to 81 s.", "BoltzTraP2, band interpolation and Boltzmann transport (32 atoms, 7 bands, 444 irreducible k-points): 7 s on 4 vCPUs (AMD EPYC).", "Together these used 22 vCPU-minutes."]}}